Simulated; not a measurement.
{"formula": "GaCrIrO6", "space_group": "P4_2nm", "property": "altermagnetism and spin splitting", "method": {"name": "r²SCAN+U (U = 1 eV on Cr)", "program": "dft", "known_error": "Its classing of a given order agreed with a second analysis for all 137 antiferromagnets in our tests, so it is as sure as the calculated order and structure."}, "notes": ["The values leave out spin–orbit coupling.", "The remaining notes are on the crystal's structure and ground state.", "With spin–orbit coupling a gap in r²SCAN+U is usually too narrow, so it needn't be nearer the real one than the gap without.", "The magnetic orders were compared without spin–orbit coupling, which is strong on Ir, and can change which is lowest.", "r²SCAN+U can choose the wrong magnetic order, or give one to a crystal that really has none."], "caution": "The crystal's structure or ground state is in some doubt; see the notes after the results.", "values": {"is_altermagnet": false, "largest_spin_moment_within_a_sphere_μB": 2.1, "best_other_order_less_best_altermagnet_meV_per_magnetic_atom": -89}, "structure": {"cell": {"a": 4.478, "c": 9.069}, "sites": [["Ga", "2a", 0, 0, 0], ["Cr", "2a", 0, 0, 0.3327], ["Ir", "2a", 0, 0, 0.6674], ["O", "4c", 0.1926, 0.1926, 0.4986], ["O", "4c", 0.1966, 0.1966, 0.8323], ["O", "4c", 0.199, 0.199, 0.1683]], "relaxed_in": "r²SCAN+U (U = 1 eV on Cr)", "starting_structure": "a calculated one from the Alexandria database"}, "ground_state": {"method": "r²SCAN+U", "program": "dft", "energy_above_hull_meV_per_atom": 20, "magnetic_order": "antiferromagnetic"}, "notes_on_the_results": {"notes": ["In the calculated order, spins are opposed in all of the Cr–Cr pairs at 4.48 Å and in half at 5.53 Å. The real crystal's pattern can be another.", "It isn't an altermagnet, since a translation takes one spin's atoms to the other's, which makes the two spins' bands the same at every k-point. Of the orders that were searched, the best altermagnet lies 89 meV per Cr higher. That compares the best order of each sort on the structure and k-points of the search's rougher runs, and so leaves out what each gains by relaxing.", "The remaining notes are on the crystal's structure and ground state.", "The crystal has moments on Ir, which has no U, and in our tests on such compounds so narrow a gap in r²SCAN+U was typically a seventh of HSE06's."]}}